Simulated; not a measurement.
{"formula": "BaZrO3", "space_group": "Pm-3m", "property": "relaxed structure and ground state", "method": {"name": "BEEF-vdW", "program": "VASP 6.6.1", "in_general": "The crystal is relaxed with density functional theory in VASP, a plane-wave PAW code, using BEEF-vdW, a nonlocal van der Waals functional that was trained on molecules, solids and surfaces, with spin. DFT starts from a learned potential's guess (PET-MAD or PET-OMat) where that lies near the starting structure, and from the starting structure too where the guess goes far. A few collinear magnetic orders are tried wherever a moment survives, and the relaxation keeps the starting symmetry unless such an order lowers it. All this is at 0 K, for perfectly ordered crystals, without zero-point energy, spin–orbit coupling or a Hubbard U. VASP gives the energies, forces and stresses, and our own optimiser moves the atoms and the cell, with the stress corrected for the finite cutoff."}, "values": {"volume_Å3_per_atom": 15.23, "density_g_per_cm3": 6.03, "formation_energy_eV_per_atom": -3.347, "band_gap_eV": 3.25, "least_direct_gap_eV": 3.49, "magnetic_order": "none"}, "structure": {"cell": {"a": 4.239}, "sites": [["Ba", "1a", 0, 0, 0], ["Zr", "1b", 0.5, 0.5, 0.5], ["O", "3c", 0, 0.5, 0.5]], "relaxed_in": "BEEF-vdW", "starting_structure": "a measured one from the Crystallography Open Database", "before_relaxation": {"space_group": "Pm-3m", "cell": {"a": 4.191}, "sites": [["Ba", "1a", 0, 0, 0], ["Zr", "1b", 0.5, 0.5, 0.5], ["O", "3c", 0, 0.5, 0.5]]}}, "measured": ["Measured at an unlisted temperature: a = 4.191 Å (Levin et al., Journal of Solid State Chemistry 175, 170, 2003; COD 1532743). The relaxed volume is 3.5% larger."], "notes_on_the_results": {"notes": ["Relaxed BaZrO₃: space group Pm-3m, 5 atoms in the primitive cell, 15.23 Å³ per atom, 6.03 g/cm³", "Neighbours: Ba has 12 O at 3.00 Å [BaO₁₂ cuboctahedron]. Zr has 6 O at 2.12 Å [ZrO₆ octahedron]. O has 2 Zr at 2.12 Å (180° apart) and 4 Ba at 3.00 Å. The shortest Ba–Zr distance is 3.67 Å.", "Formation energy: −3.347 eV per atom, from bcc Ba (space group Im-3m), hcp Zr (space group P6_3/mmc) and O₂ molecules.", "Magnetism: no moments survive from a start with parallel spins.", "Band gap (BEEF-vdW): 3.25 eV, indirect, from R to Γ. The least direct gap is 3.49 eV, at Γ."]}, "run_times": {"this_calculation": ["VASP, BEEF-vdW single point, 2 runs (5 atoms): 18 s (256 k-points) and 26 s (54 k-points, spin-polarised, light settings) on 16 vCPUs (AMD EPYC).", "The learned potential PET-OMat, finite-difference Hessian to precondition DFT's relaxation (5 atoms): 9 s on 4 vCPUs (AMD EPYC).", "VASP, BEEF-vdW relaxation (5 atoms, 54 k-points, 3 steps): 36 s on 16 vCPUs (AMD EPYC).", "VASP, BEEF-vdW single point with band energies (5 atoms, 108 k-points, bands at 52 k-points): 34 s on 16 vCPUs (AMD EPYC).", "Together these used 31 vCPU-minutes."]}}